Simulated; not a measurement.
{"formula": "V2Mo5", "space_group": "C2/m", "property": "relaxed structure and formation energy", "method": {"name": "r²SCAN", "program": "dft", "known_error": "On alloys and other crystals with few anions or none in our tests, it missed measured formation enthalpies by 0.05 eV per atom and volumes by 1.5% on average. Its competing phases and elements may have used one too. Put on one zero, their energies agreed within 0.13 meV per atom in nine of ten, but about one magnetic run in fifty ended in another state."}, "notes": ["A learned potential took the relaxation's first steps, and DFT finished it. No distortion of lower symmetry was looked for, except any that an order of spins or orbitals brings, so the crystal may be unstable against one.", "The hull is built from a list of measured and predicted phases of these elements, in the same method. Most of those were relaxed by a learned potential and then loosely by DFT, which in a few left the potential's cell as it was.", "In our tests the cohesive energies of 22 transition metals missed by 0.4 eV per atom on average, and a compound carries its elements' errors in proportion.", "The states at the Fermi level are averaged over about 0.1 eV.", "A label such as Mo1 counts that element's sites, in the structure's order.", "The formation energy is relative to bcc V and bcc Mo.", "Our list of phases has no other structure of this formula, so none was compared."], "structure": {"cell": {"a": 9.796, "b": 3.102, "c": 6.929, "beta": 98.04}, "sites": [["V", "4i", 0.4293, 0, 0.2873], ["Mo", "2a", 0, 0, 0], ["Mo", "4i", 0.1418, 0, 0.4297], ["Mo", "4i", 0.2858, 0, 0.8565]], "relaxed_in": "r²SCAN", "before_relaxation": {"source": "a calculated one from the Alexandria database", "space_group": "C2/m", "cell": {"a": 9.858, "b": 3.117, "c": 6.957, "beta": 97.99}, "sites": [["V", "4i", 0.4293, 0, 0.287], ["Mo", "2a", 0, 0, 0], ["Mo", "4i", 0.1415, 0, 0.4301], ["Mo", "4i", 0.2854, 0, 0.8561]]}}, "values": {"formation_energy_eV_per_atom": -0.115, "energy_above_hull_meV_per_atom": 2, "cohesive_energy_eV_per_atom": 5.47, "band_gap_eV": 0.0, "states_at_fermi_level_per_eV_per_atom": 0.52, "unenhanced_sommerfeld_coefficient_mJ_per_K2_per_mol_of_atoms": 1.23, "density_g_per_cm3": 9.26, "volume_Å3_per_atom": 14.89, "magnetic_order": "none", "dimensions_of_bonding": 3, "is_polar": false, "nearest_neighbours_Å": {"V–Mo": 2.67, "Mo–Mo": 2.69}, "neighbours": {"V": "11 Mo (8 at 2.67 to 2.69 and 3 at 3.09 to 3.12 Å) and 3 V (1 at 3.08 and 2 at 3.10 Å)", "Mo1": "10 Mo (4 at 2.69 and 6 at 3.10 Å) and 4 V at 2.69 Å", "Mo2": "5 V (4 at 2.67 and 1 at 3.11 Å) and 9 Mo (4 at 2.69 to 2.70 and 5 at 3.07 to 3.10 Å)", "Mo3": "10 Mo (6 at 2.69, 1 at 3.09 and 3 at 3.10 Å) and 4 V (2 at 2.69, 1 at 3.09 and 1 at 3.12 Å)"}, "lowest_mixture_of_other_formulas": [{"formula": "VMo2", "space_group": "I4/mmm", "share_of_atoms": 0.571, "formation_energy_eV_per_atom": -0.131, "structure_is_from": "Alexandria"}, {"formula": "V2Mo7", "space_group": "P-3m1", "share_of_atoms": 0.429, "formation_energy_eV_per_atom": -0.098, "structure_is_by_analogy": true}], "energy_above_that_mixture_meV_per_atom": 2}, "notes_on_the_results": {"notes": ["The relaxed crystal is itself among the listed phases, one from Alexandria.", "No lower state came from starting with parallel or opposed spins."]}, "run_times": {"relaxation_and_ground_state": ["The learned potential PET-OMat, first guess at the structure, which DFT may not use (7 atoms): 8 s on 4 vCPUs (AMD EPYC).", "r²SCAN single point, 7 runs (7 atoms): from 6 s (384 k-points, light settings) to 20 s (400 k-points, spin-polarised, light settings) on 4 vCPUs (AMD EPYC), summing to 75 s.", "r²SCAN single point, 5 runs: from 10 s (7 atoms, 960 k-points) to 17 s (14 atoms, 192 k-points, spin-polarised, light settings) on 16 vCPUs (AMD EPYC), summing to 66 s.", "r²SCAN relaxation, 2 runs (7 atoms): 8 s (384 k-points, 5 steps) and 13 s (960 k-points, 4 steps) on 16 vCPUs (AMD EPYC).", "r²SCAN single point with band energies (7 atoms, 480 k-points, bands at 578 k-points): 9 s on 16 vCPUs (AMD EPYC).", "Together these used 31 vCPU-minutes."]}}